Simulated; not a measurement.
{"formula": "NaLuS2", "space_group": "R-3m", "property": "spin–orbit splittings at the band edges", "method": {"name": "r²SCAN with spin–orbit coupling", "program": "dft", "known_error": "In our tests on 11 semiconductors with no atom heavier than tellurium, r²SCAN's split-off energies were typically 5% under the measured ones (in Carrier and Wei, arXiv:cond-mat/0403409), while its gaps are usually too narrow, and its spin splittings have had only one test against measurement (Sakano et al., arXiv:1205.3005)."}, "notes": ["The bands, and so the gap, were made self-consistent with spin–orbit coupling, with no atom moved.", "The crystal has an inversion, which with time reversal keeps every level twofold, so no band's spins are split.", "Coordinates of k are in the reciprocal axes of the conventional cell.", "The remaining notes are on the crystal's structure and ground state.", "The gap in r²SCAN is typically 20 to 30% too narrow, by our tests."], "structure": {"cell": {"a": 3.886, "c": 19.825}, "sites": [["Na", "3a", 0, 0, 0], ["Lu", "3b", 0, 0, 0.5], ["S", "6c", 0, 0, 0.2414]], "relaxed_in": "r²SCAN", "starting_structure": "a measured one from the Crystallography Open Database"}, "values": {"r²SCAN_gap_without_the_coupling_eV": 2.68, "r²SCAN_gap_with_the_coupling_eV": 2.63, "valence_top_at": "Γ", "conduction_bottom_at": "zone-boundary point k = (0, 0.5, 1)", "valence_split_off_energy_eV": 0.11, "valence_spin_splitting_meV": 0, "valence_spin_splitting_coefficient_α_eV_Å": 0, "conduction_spin_splitting_meV": 0, "conduction_spin_splitting_coefficient_α_eV_Å": 0}, "ground_state": {"method": "r²SCAN", "program": "dft", "energy_above_hull_meV_per_atom": 0, "magnetic_order": "none"}, "notes_on_the_results": {"notes": ["Without the coupling, the valence edge at Γ has three levels within 205 meV. With it, the second pair of levels there lies 75 meV lower than the first, and the third 255 meV lower. That fits one threefold level which the crystal field has split, with a split-off energy of 113 meV, though the levels' orbitals weren't examined.", "Without the coupling, the conduction edge isn't a threefold level that lies clear of the other bands, so it gets no split-off energy."]}, "run_times": {"this_property": ["r²SCAN+SOC single point with band energies (4 atoms, 108 k-points, with a search for the band edges over many further k-points): 5 s on 16 vCPUs (AMD EPYC)."]}}